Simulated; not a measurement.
{"formula": "RbLi3(NO3)4", "space_group": "R32", "property": "effective masses", "method": {"name": "r²SCAN without spin–orbit coupling or phonons, as the bare bands' conductivity masses, averaged over each edge's carriers at 300 K", "program": "The DFT code and BoltzTraP2 26.3.1"}, "notes": ["A carrier's mass is the harmonic mean over directions.", "The distance to the next band is the least at one k-point, among the states within 0.1 eV of the edge.", "A density-of-states mass gives the effective density of states at 300 K, and can lie under the conductivity mass where a band isn't parabolic.", "Values are capped at 50 mₑ. A heavier mass is only rough, and the interpolation's noise can make it far too light.", "Coordinates of k are in the reciprocal axes of the conventional cell.", "The remaining notes are on the crystal's structure and ground state.", "The gap in r²SCAN is typically 20 to 30% too narrow, by our tests."], "caution": "Some of these results are doubtful; see the notes after them.", "values": {"electron_mass_mₑ": 3.4, "electron_masses_by_direction_mₑ": {"in the ab plane": 3.0, "along c": 4.8}, "electron_density_of_states_mass_mₑ": 3.4, "effective_density_of_conduction_states_at_300_K_per_cm3": 1.6e+20, "conduction_bottom_at": "zone-boundary point k = (0, 1, 0.5)", "distance_to_the_next_conduction_band_eV": 0.39, "hole_mass_mₑ": 28, "hole_masses_by_direction_mₑ": {"in the ab plane": 20, "along c": "over 50"}, "hole_density_of_states_mass_mₑ": 14, "effective_density_of_valence_states_at_300_K_per_cm3": 1.3e+21, "valence_top_at": "zone-boundary point k = (0, 1, 0.5)", "distance_to_the_next_valence_band_eV": 0.44}, "structure": {"cell": {"a": 9.78, "c": 8.375}, "sites": [["Rb", "3a", 0, 0, 0], ["Li", "9d", 0.5381, 0, 0], ["N", "3b", 0, 0, 0.5], ["N", "9e", 0.4564, 0, 0.5], ["O", "9e", 0.5857, 0, 0.5], ["O", "9e", 0.8717, 0, 0.5], ["O", "18f", -0.0001, 0.2122, 0.7917]], "relaxed_in": "r²SCAN", "starting_structure": "a calculated one from the Alexandria database"}, "ground_state": {"method": "r²SCAN", "program": "dft", "energy_above_hull_meV_per_atom": 46, "magnetic_order": "none"}, "notes_on_the_results": {"notes": ["Holes, whose edge lies at the zone-boundary point k = (0, 1, 0.5): 20.5 mₑ in the ab plane and 98 along c, with a harmonic mean of 27.9. Their density-of-states mass, with all bands and valleys, is 14.0 mₑ. At the edge's own wavevector, the next band lies 0.46 eV lower. Among the states within 0.1 eV of the edge, that vertical distance falls to about 0.44 eV."], "on_the_method": {"known_error": "We have no test on bands as narrow as its electrons' and holes', whose masses depend strongly on the functional, and whose real carriers often hop as small polarons."}}, "run_times": {"this_property": ["r²SCAN single point with band energies (20 atoms, 54 k-points, bands at 40 k-points): 25 s on 4 vCPUs (Intel Xeon).", "r²SCAN single point with band energies, 3 runs (20 atoms, 54 k-points): from 18 s (bands at 119 k-points) to 37 s (bands at 320 k-points) on 16 vCPUs (Intel Xeon), summing to 79 s.", "BoltzTraP2, band interpolation and Boltzmann transport (20 atoms, 5 bands, 139 irreducible k-points): 3 s on 4 vCPUs (Intel Xeon).", "Together these used 23 vCPU-minutes."]}}